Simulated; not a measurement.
{"property": "binding of a point defect to a dislocation", "host": "InP", "host_structure": "zinc-blende", "dislocation": "Lomer edge dislocation", "burgers_vector": "1/2⟨110⟩, 4.18 Å long", "line": "⟨110⟩", "glide_plane": "{001}", "core": "In core", "form": "5/7 ring (rings as seen along the line)", "defect": "Cr in place of In", "series": ["Substitutes for In, and its vacancy, at the Lomer edge dislocation (In core) in InP, by defect", "Cr in place of In at the dislocations of InP, by dislocation"], "definition": "The defect's energy in the perfect crystal less that at its best place found at the core, each over the same cell without it, so that a positive value means attraction. The defect is defined by the atoms added and removed, and may take any shape. The main value has the Fermi level at the middle of each method's own gap, and on each side the charge that HSE06 makes stable there, among those found. The cores' own bands keep their filling.", "cell": "A periodic cell of 560 atoms, 16.7 Å long along the line, has two straight dislocations of opposite sign. Each lies 21 Å from the nearest other, and the cell was strained to cancel its mean stress, except along the line. The two cores are chemically unlike, and can carry opposite charges, which shifts each one's electrostatic potential. One dislocation takes the defect.", "method": "Plane-wave PAW DFT in our DFT code, at 0 K, with no vibrations or spin–orbit coupling. Every run has a cutoff of 330 eV (the middle of its fade, and below the program's default for many elements) and Gaussian smearing of 0.01 eV. r²SCAN relaxed the structures, at its own lattice. The values in HSE06 and a dielectric-dependent r²SCAN hybrid (10.3% exact exchange, which is 1/ε∞ in r²SCAN) are single points on those. Each supercell's energy follows our DFT code's search for lower electronic states, magnetic ones included. The reference is a perfect supercell of 576 atoms with the same length along the line. Forces are under 0.02 eV/Å, at the k-point (¼, ¼, ¼). Charged cells have Kumagai and Oba's correction, with r²SCAN's static permittivity (a mean of 12.7), and the two cells are aligned by the potential at the atoms farthest from the cores. A charge counts only where our own test finds its carriers bound to the defect, and not spread through the cell or along a core. A carrier that only a hybrid's own relaxation would trap is missed.", "search": "At the core the learned potential PET-OMat made 54 relaxations, from unlike sites and from random leaps. At each charge of the main search another learned potential relaxed 32 starts. DFT relaxed 13 structures: the lowest of those and some sites picked for their strain or bonding, and at other charges its own lowest. The perfect crystal was searched likewise, with 4 in DFT.", "known_errors": "This kind of calculation missed its small check against measurements. In Si, r²SCAN binds neutral O 44% and neutral B 90% more strongly than measured, and neutral Au 53% more weakly, though measurements average over sites. A weaker check of sites, mostly against images of nitride alloys, passed with 9 of 10: in eight cases in GaN, AlN and diamond (four from one experiment) r²SCAN puts the solute on the observed side of the core, as its size alone would, and in GaN it picks the dislocation that gathers more Al, but not the one that gathers more Mg. Binding energies in other hosts, and the charge levels, are unchecked. In 15 repeats, a cell with 1.8 times the atoms changed r²SCAN's binding by 0.025 eV (3%) on average, and by up to 0.08 eV (20%) for a charged dopant in GaAs. In 5, a longer line changed it by 0.016 eV (1%) on average. In 29 random cases, two searches from different seeds, one twice as wide and neither with exchanges of atoms, gave main values within 0.05 eV in 25. For a vacancy and an interstitial in SiC they differed by 0.6 and 0.7 eV (19 and 66%). In 6 cases the energy at some charge differed by over 0.1 eV, so the other charges and the levels are less sure. On 67 bindings in 14 semiconductors, r²SCAN in VASP differed by 0.024 eV (2%) on average, and at most by 0.18 eV (43%), for Cu in InP. That leaves out five in which VASP ended in another spin state, and those in which it gave no value. In 58 tests of r²SCAN, PBEsol and RPBE on small cells, these settings gave forces within 0.5% of those at 600 eV with the default cores.", "doubts": ["A charged defect's binding here includes the electrostatic potential of a charged line, which depends on the distance to the other core, and in a real crystal on its screening.", "Some of these results are doubtful; see the notes after them."], "charge": {"at_the_core": 1, "in_the_perfect_crystal": 0}, "binding_energy_eV": {"r²SCAN": 0.96, "HSE06": 0.73, "dielectric-dependent r²SCAN hybrid": 0.78}, "by_charge": {"+3": {"r²SCAN at the core": "4 P at 2.25–2.29 Å, 2.0 μB, but not stable while the clean core is neutral, so the core itself may hold these carriers", "r²SCAN in the perfect crystal": "not calculated"}, "+2": {"r²SCAN at the core": "4 P at 2.24–2.29 Å, 1.0 μB, but not stable while the clean core is neutral, so the core itself may hold these carriers", "r²SCAN in the perfect crystal": "not calculated"}, "+1": {"r²SCAN at the core": "4 P at 2.25–2.30 Å, 2.0 μB", "r²SCAN in the perfect crystal": "4 P at 2.34 Å, 2.0 μB", "binding_eV": {"r²SCAN": 1.15, "HSE06": 1.19}}, "0": {"r²SCAN at the core": "4 P at 2.34–2.52 Å, 3.0 μB", "r²SCAN in the perfect crystal": "4 P at 2.39–2.41 Å, 3.0 μB", "binding_eV": {"HSE06": 0.52}}, "−1": {"r²SCAN at the core": "4 P at 2.36–2.50 Å, 4.0 μB, but not stable while the clean core is neutral, so the core itself may hold these carriers", "r²SCAN in the perfect crystal": "4 P at 2.41–2.45 Å, 4.0 μB"}, "−2": {"r²SCAN at the core": "not calculated", "r²SCAN in the perfect crystal": "4 P at 2.43 Å, 5.0 μB, and metastable, as freeing carriers to a band gains 0.40 eV"}}, "charge_levels": {"about": "Transitions between the charges that count, in eV above the perfect crystal's valence edge, so with no shallow, hydrogen-like ones. HSE06 has only the charges that r²SCAN makes stable, or nearly so, in or near its gap, at the core or in the crystal. The core's are given only within the window in which the clean core stays neutral, as judged by the clean array's bands and by opening a bond to trap two carriers.", "r²SCAN": {"crystal's_gap": 1.03, "in_the_perfect_crystal": {"+1/0": 0.33, "0/−1": 0.84}, "window": [0.37, 0.61], "at_the_core": "none found", "binding_eV_with_the_Fermi_level_at_the_window's_ends": [1.1, 0.86]}, "HSE06": {"crystal's_gap": 1.36, "in_the_perfect_crystal": {"+1/0": 0.22, "0/−1": 0.8}, "window": [0.59, 0.91], "at_the_core": "none found", "binding_eV_with_the_Fermi_level_at_the_window's_ends": [0.82, 0.41]}}, "by_place": {"about": "r²SCAN's binding at each unlike place that it relaxed, with the charge 0 there and in the perfect crystal. It leaves out 1 where the defect didn't hold that charge or the other dislocation changed, which may be lower. ", "columns": ["x from the core's middle (Å)", "y", "the clean site's volume (% over the crystal's)", "nearest atoms", "binding (eV)"], "rows": [[5.2, -1.6, 0.0, "4 P at 2.34–2.52 Å", 0.49], [10.4, 7.4, -0.2, "4 P at 2.36–2.42 Å", 0.18, "between the dislocations"], [-1.7, -2.4, 5.7, "3 P + 1 In at 2.33–2.78 Å", 0.08], [0.0, 4.0, 9.9, "4 P at 2.47–2.53 Å", -0.35]]}, "structures_in_r²SCAN": {"about": "Of the main states. Atoms are given in Å from the guest, with z along the line, and at the core y normal to {001}. The crystal's nearest neighbours are 2.56 Å apart. A Löwdin charge depends on its basis, and suits only a comparison of the two places.", "clean_core": {"period_ang": 4.18, "in_8.35_ang_of_line": {"rings_of_3_4_5_or_7_atoms": {"5": 4, "7": 4}, "atoms_without_their_four_usual_neighbours": {"In bonded to 1 In and 3 P": 4}}, "shortest_and_longest_bonds_ang": {"In–P": [2.47, 2.79], "In–In": [2.74, 2.74]}, "least_and_greatest_bond_angle_deg": [99, 133]}, "at_the_core": {"ang_from_the_core's_middle": 5.0, "side": "the extra half-plane's (compressed)", "clean_site's_Voronoi_volume_percent_over_the_crystal's": -9.2, "clean_site's_neighbours": {"P": 4}, "electron's_potential_energy_at_the_clean_site_over_the_far_atoms'_eV": 0.72, "nearest_atoms": "4 P at 2.25–2.30 Å", "ang_off_its_site": 0.08, "host_atoms_that_moved_over_0.3_bonds": 0, "Lowdin_charge_e": 0.84, "moment_added_to_the_cell_muB": 2.0, "guest's_Hirshfeld_moment_muB": 2.19, "charge_correction_eV": 0.06, "atoms": ["Cr 0.00 0.00 0.00", "P 1.73 1.45 0.00", "P -1.73 1.45 0.00", "P 0.00 -1.21 1.95", "P 0.00 -1.21 -1.95", "In -1.36 2.96 2.10", "In 1.36 2.96 -2.10", "In 1.36 2.96 2.10", "In -1.37 2.96 -2.10", "In 3.89 0.17 0.00", "In -3.89 0.17 0.00", "In 2.05 -2.68 2.06", "In 2.05 -2.68 -2.06", "In -2.06 -2.68 -2.06", "In -2.06 -2.68 2.06", "In 0.00 0.09 4.17", "In 0.00 0.09 -4.17"]}, "in_the_perfect_crystal": {"nearest_atoms": "4 P at 2.39–2.41 Å", "ang_off_its_site": 0.08, "host_atoms_that_moved_over_0.3_bonds": 0, "Lowdin_charge_e": 0.93, "moment_added_to_the_cell_muB": 3.0, "guest's_Hirshfeld_moment_muB": 2.98, "relaxation_volume_from_the_cell's_pressure_ang3": -12.3, "atoms": ["Cr 0.00 0.00 0.00", "P 1.03 -0.73 -2.03", "P -0.07 2.38 -0.12", "P -2.27 -0.73 -0.11", "P 1.12 -0.81 1.97", "In 3.55 0.01 2.04", "In 3.50 0.03 -2.11", "In 1.14 -3.32 -2.11", "In -1.23 3.37 1.98", "In 2.32 3.37 -0.07", "In -3.59 0.03 1.98", "In -2.41 -3.32 -0.06", "In 1.17 -3.36 2.04", "In -0.03 0.01 4.11", "In -3.63 0.03 -2.15", "In -0.06 0.04 -4.22", "In -1.25 3.41 -2.16"]}}, "notes_on_the_results": {"doubts": ["So whatever happens over about 5 Å from a core may owe more to the cell than to a lone dislocation."]}, "run_times": ["r²SCAN relaxation of the host alone in the dipole's cell, with a search for lower electronic states, in our DFT code (560 atoms): 52 s on one H200.", "a search of a defect's sites and shapes, with the learned potential PET-OMat, 2 runs (560 to 576 atoms): 186 to 216 s each on 16 vCPUs (AMD EPYC, AMD EPYC 9755).", "r²SCAN relaxation of the defect in the dipole's cell, with a search for lower electronic states, in our DFT code, 13 runs (560 atoms): 90 to 295 s each on one H100.", "relaxations with a learned potential, and not DFT, 9 runs (560 to 576 atoms): 2 to 7 s each on one shared H100.", "HSE06 single point of the defect in the dipole's cell, with a search for lower electronic states, in our DFT code, 5 runs (560 atoms): 156 to 418 s each on one H100.", "HSE06 single point of the host alone in the dipole's cell, with a search for lower electronic states, in our DFT code (560 atoms): 99 s on one H200.", "r²SCAN relaxation of carriers that the clean core traps, in the dipole's cell, with a search for lower electronic states, in our DFT code (560 atoms): 52 s on one H200.", "HSE06 single point of carriers that the clean core traps, in the dipole's cell, with a search for lower electronic states, in our DFT code (560 atoms): 107 s on one H100.", "r²SCAN relaxation of carriers that the clean core traps, in the dipole's cell, with a search for lower electronic states, in our DFT code (560 atoms): 63 s on one H100.", "dielectric-dependent r²SCAN hybrid single point of the defect in the dipole's cell, with a search for lower electronic states, in our DFT code (560 atoms): 184 s on one H100.", "dielectric-dependent r²SCAN hybrid single point of the host alone in the dipole's cell, with a search for lower electronic states, in our DFT code (560 atoms): 132 s on one H200.", "r²SCAN relaxation of the host alone in the perfect supercell, with a search for lower electronic states, in our DFT code (576 atoms): 46 s on one H100.", "r²SCAN relaxation of the defect in the perfect supercell, with a search for lower electronic states, in our DFT code, 4 runs (576 atoms): 89 to 228 s each on one H100.", "HSE06 single point of the defect in the perfect supercell, with a search for lower electronic states, in our DFT code, 3 runs (576 atoms): 152 to 721 s each on one H100.", "HSE06 single point of the host alone in the perfect supercell, with a search for lower electronic states, in our DFT code (576 atoms): 111 s on one H200.", "dielectric-dependent r²SCAN hybrid single point of the defect in the perfect supercell, with a search for lower electronic states, in our DFT code (576 atoms): 572 s on one H100.", "dielectric-dependent r²SCAN hybrid single point of the host alone in the perfect supercell, with a search for lower electronic states, in our DFT code (576 atoms): 148 s on one H200."]}